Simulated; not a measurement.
{"formula": "Zn3BeTe4", "space_group": "P-43m", "property": "self-trapping of a carrier as a small polaron", "of": {"carrier": "hole"}, "method": {"name": "r²SCAN+rVV10 supercell at one k-point, searched from several distortions in PBEsol, with the carrier's self-interaction avoided by taking its energy from an orbital of the distorted, neutral cell and its forces from a run with a twentieth of it", "program": "VASP 6.6.1, with our DFT code for the permittivities", "known_error": "In 34 cases in oxides and halides, of which only three were free holes, it agreed with measurement on whether a carrier traps itself."}, "notes": ["The values leave out spin–orbit coupling.", "The remaining notes are on the crystal's structure and ground state.", "The gap in r²SCAN+rVV10 is typically 20 to 30% too narrow, by our tests.", "With spin–orbit coupling a gap in r²SCAN+rVV10 is usually too narrow, so it needn't be nearer the real one than the gap without."], "caution": "Some of these results are doubtful; see the notes after them.", "structure": {"cell": {"a": 5.972}, "sites": [["Zn", "3c", 0, 0.5, 0.5], ["Be", "1a", 0, 0, 0], ["Te", "4e", 0.2393, 0.2393, 0.2393]], "relaxed_in": "r²SCAN+rVV10", "starting_structure": "a calculated one, made by putting other elements into a structure from the Materials Project or the Crystallography Open Database and relaxing it with the learned potential PET-OMat"}, "values": {"trapping_energy_eV": 0.0}, "ground_state": {"method": "r²SCAN+rVV10", "program": "our DFT code", "energy_above_hull_meV_per_atom": 12, "magnetic_order": "none"}, "notes_on_the_results": {"notes": ["The supercell has 48 atoms, and its images lie 10.3 Å apart. In that cell, at one mean-value k-point, away from Γ, VASP relaxed three starting distortions with PBEsol, in which none bound the hole, and then the likeliest of them with r²SCAN+rVV10. In r²SCAN+rVV10, at that k-point, the undistorted cell's highest filled orbital is 78% on Te and 20% on Zn, counting only what lies within spheres about the atoms.", "No self-trapped hole was found. From the likeliest starting structure it spread too far to count as localised in both functionals, even when the forces that it exerts on the atoms were artificially increased. So the trapping energy is given as 0. A large polaron, wider than the cell, isn't ruled out.", "A starting distortion around a single atom was calculated for Te, and for no other element. The valence-band top is mixed with Zn's 3d levels, which r²SCAN+rVV10 puts too high. That favours a free hole, so a hole that would trap itself may have been missed."]}, "run_times": {"this_property": ["Our DFT code, r²SCAN single point, 2 runs (8 atoms): 6 s (54 k-points) and 8 s (256 k-points) on 4 vCPUs (AMD EPYC).", "Our DFT code, r²SCAN single point with band energies, 2 runs (8 atoms, 54 k-points): 5 s (bands at 4 k-points) and 8 s (bands at 19 k-points) on 4 vCPUs (AMD EPYC).", "Our DFT code, r²SCAN DFPT Γ-point phonons, permittivity and Born charges with their ground state (8 atoms, 5×5×5 k-mesh, further k-points of its own for the field's response): 93 s on 4 vCPUs (Intel Xeon Platinum 8124M)."]}}